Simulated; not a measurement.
{"formula": "KPtO2", "space_group": "Cmcm", "property": "altermagnetism and spin splitting", "method": {"name": "r²SCAN", "program": "dft", "known_error": "Its classing of a given order agreed with a second analysis for all 137 antiferromagnets in our tests, so it is as sure as the calculated order and structure."}, "notes": ["In the calculated order, spins are opposed in half of the Pt–Pt pairs at 3.02 Å. The real crystal's pattern can be another.", "The values leave out spin–orbit coupling.", "The remaining notes are on the crystal's structure and ground state.", "r²SCAN can choose the wrong magnetic order, or give one to a crystal that really has none."], "caution": "The crystal's structure or ground state is in some doubt; see the notes after the results.", "structure": {"cell": {"a": 4.392, "b": 11.633, "c": 6.045}, "sites": [["K", "4c", 0, 0.2027, 0.25], ["Pt", "4c", 0, 0.4971, 0.25], ["O", "8f", 0, 0.3915, 0.5054]], "relaxed_in": "r²SCAN", "starting_structure": "a calculated one from the Alexandria database"}, "values": {"is_altermagnet": false, "largest_spin_moment_within_a_sphere_μB": 0.26}, "ground_state": {"method": "r²SCAN", "program": "dft", "energy_above_hull_meV_per_atom": 31, "magnetic_order": "antiferromagnetic"}, "notes_on_the_results": {"notes": ["It isn't an altermagnet, since a translation takes one spin's atoms to the other's, which makes the two spins' bands the same at every k-point. None of the orders that were searched is one.", "The remaining notes are on the crystal's structure and ground state.", "In its magnetic order, a distortion strains the crystal by up to 0.6%, which is averaged out in the structure that is given.", "Where a spin is spread over several atoms, as here, the gap in r²SCAN was typically about half of HSE06's in our tests."]}}